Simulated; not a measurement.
{"formula": "CaBi2F12", "space_group": "P-1", "property": "one free layer's structure and bands, and the energy to peel it off the crystal", "method": {"name": "r²SCAN+rVV10, with HSE06 for the gap that is marked so", "program": "dft", "known_error": "In our tests its exfoliation energies lay within the wide scatter of measurements for three crystals and 35% under the one measurement for a fourth, the gaps of 11 monolayers were on average a fifth narrower than tunnelling spectra give on a substrate (which itself narrows them), and the ionisation energies of three dichalcogenides were within 0.15 eV of the usual values on a substrate, so that with the narrow gaps their affinities came out 0.4 to 0.6 eV too large, while wide-gap BN's ionisation energy was 1.5 eV too small. Those tests were all without HSE06."}, "notes": ["Here k is in the reciprocal vectors of the layer's cell.", "The layer's other figures leave out spin–orbit coupling.", "The shortest contact between the crystal's layers is F–F.", "The layer was relaxed with about 14 Å of vacuum between its images, keeping its symmetry, and wasn't tested for distortions or unstable vibrations. Its cell is converged to about 0.3% by its stress, with any steps made between relaxations in fixed cells.", "The space group and the ground state are the bulk crystal's, as are the sizes of the errors in the later notes, though their warnings about the method hold for the layer too.", "The remaining notes are on the crystal's structure and ground state.", "The gap of a halide in r²SCAN+rVV10 is typically 25 to 35% too narrow, by our tests."], "caution": "Some of these results are doubtful; see the notes after them.", "structure": {"free_layer": {"layer_group_in_its_standard_setting": "p-1", "cell": {"a": 5.064, "b": 5.707, "gamma": 114.81}, "columns": ["element", "x", "y", "height_Å"], "atoms": [["Ca", 0.0, 0.0, 0.0], ["Bi", 0.3083, 0.6082, -2.361], ["Bi", 0.6917, 0.3918, 2.361], ["F", 0.4223, 0.4742, -3.955], ["F", 0.2834, 0.9073, -3.234], ["F", 0.8875, 0.378, -2.418], ["F", 0.7323, 0.8204, -1.845], ["F", 0.3369, 0.3307, -1.153], ["F", 0.2352, 0.7561, -0.589], ["F", 0.7648, 0.2439, 0.589], ["F", 0.6631, 0.6693, 1.153], ["F", 0.2677, 0.1796, 1.845], ["F", 0.1125, 0.622, 2.418], ["F", 0.7166, 0.0927, 3.234], ["F", 0.5777, 0.5258, 3.955]], "relaxed_in": "r²SCAN+rVV10"}, "bulk_crystal": {"cell": {"a": 5.082, "b": 5.732, "c": 8.792, "alpha": 104.57, "beta": 91.19, "gamma": 115.88}, "sites": [["Ca", "1a", 0, 0, 0], ["Bi", "2i", 0.2259, 0.4734, 0.7163], ["F", "2i", 0.1864, 0.7316, 0.6163], ["F", "2i", 0.1999, 0.7559, 0.2877], ["F", "2i", 0.2156, 0.7254, 0.9275], ["F", "2i", 0.2892, 0.2653, 0.8595], ["F", "2i", 0.2976, 0.2461, 0.531], ["F", "2i", 0.3304, 0.2846, 0.2187]], "relaxed_in": "r²SCAN+rVV10", "starting_structure": "a guess, made by putting other elements into another crystal's structure, and relaxing or resizing it with learned potentials"}}, "values": {"exfoliation_energy_meV_per_Å2": 19.1, "exfoliation_energy_meV_per_atom": 33, "layer_band_gap_eV": 3.87, "layer_gap_is_direct": null, "layer_least_direct_gap_eV": 3.9, "layer_least_direct_gap_at": "Γ", "layer_band_gap_hse06_eV": 5.36, "layer_band_gap_with_spin_orbit_eV": 3.91, "layer_ionisation_energy_eV": 11.13, "layer_electron_affinity_eV": 7.26, "layer_magnetic_order": "none", "layer_thickness_between_outermost_nuclei_Å": 7.91, "layer_strain_when_freed_percent": {"least": -1.0, "greatest": 1.1}, "layer_spacing_in_the_crystal_Å": 8.41, "shortest_contact_between_layers_Å": 2.75}, "ground_state": {"method": "r²SCAN+rVV10", "program": "dft", "energy_above_hull_meV_per_atom": 0, "magnetic_order": "none"}, "notes_on_the_results": {"notes": ["The layer's gap comes out indirect, with its valence top at k = (0.5, 0) and its conduction bottom at Γ, but by under 0.1 eV, too little for the method to settle.", "In HSE06, by the DFT code, at the same positions and without spin–orbit coupling, the layer's gap is 5.36 eV, direct or nearly so. The crystal's gap in HSE06 is 4.99 eV.", "In the DFT code's r²SCAN+rVV10, the layer's gap is 3.91 eV with spin–orbit coupling and 3.87 eV without."]}, "run_times": {"this_property": ["r²SCAN+rVV10 single point, 7 runs (15 atoms, 80 k-points): 8 to 11 s each on 16 vCPUs (AMD EPYC), summing to 59 s.", "r²SCAN+rVV10 single point, 3 runs (15 atoms, cell with vacuum): from 16 s to 17 s (both of those: 20 k-points) on 4 vCPUs (AMD EPYC), summing to 49 s.", "r²SCAN+rVV10 relaxation in a fixed cell, 8 runs (15 atoms, 20 k-points, cell with vacuum): from 9 s to 12 s (both of those: 5 steps) on 16 vCPUs (AMD EPYC), summing to 81 s.", "r²SCAN+rVV10 single point with band energies, 4 runs (15 atoms, 20 k-points, cell with vacuum): from 9 s (bands at 30 k-points) to 22 s (bands at 75 k-points) on 16 vCPUs (AMD EPYC), summing to 58 s.", "HSE06 single point with band energies (15 atoms, 16 k-points, bands at 2 k-points, cell with vacuum): 24 s on 32 vCPUs (AMD EPYC).", "HSE06 single point with band energies (15 atoms, 24 k-points, bands at 2 k-points): 17 s on 16 vCPUs (AMD EPYC).", "r²SCAN+rVV10+SOC single point with band energies (15 atoms, 16 k-points, bands at 15 k-points, cell with vacuum): 26 s on 16 vCPUs (AMD EPYC).", "Together these used 80 vCPU-minutes."]}}